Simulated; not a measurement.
{"formula": "Cs(NH3)NH2", "space_group": "Pnma", "property": "band gap", "method": {"name": "HSE06, without phonons or spin–orbit coupling, but for the values that name the coupling", "program": "dft", "known_error": "In our tests on 150 semiconductors to which it gave 1 to 4 eV, HSE06 missed the measured gap by 0.3 eV on average, and was up to about 1 eV too narrow in ionic ones."}, "caution": "The crystal's structure or ground state is in some doubt; see the notes after the results.", "structure": {"cell": {"a": 7.015, "b": 5.636, "c": 9.813}, "sites": [["Cs", "4c", 0.2047, 0.25, 0.0541], ["N", "4c", 0.1217, 0.25, 0.3695], ["N", "4c", 0.387, 0.25, 0.7231], ["H", "4c", 0.1164, 0.25, 0.4738], ["H", "4c", 0.2426, 0.25, 0.7121], ["H", "4c", 0.2658, 0.25, 0.3522], ["H", "8d", 0.0882, 0.6009, 0.282]], "relaxed_in": "r²SCAN", "starting_structure": "a calculated one from the Materials Project"}, "values": {"band_gap_eV": 3.62, "gap_type": "direct", "valence_top_at": "Γ", "conduction_bottom_at": "Γ", "least_direct_gap_eV": 3.62, "band_gap_with_spin_orbit_eV": 3.62}, "ground_state": {"method": "r²SCAN", "program": "dft", "energy_above_hull_meV_per_atom": 15, "band_gap_eV": 2.81, "magnetic_order": "none"}, "notes_on_the_results": {"notes": ["Spin–orbit coupling doesn't change the gap in r²SCAN on this structure, and so is taken not to change HSE06's.", "The remaining notes are on the crystal's structure and ground state.", "The crystal lies 15 meV per atom above another structure of this formula, one from the Materials Project in space group Pnma too but with its atoms arranged differently."]}, "run_times": {"this_property": ["HSE06 single point with band energies (32 atoms, 24 k-points, bands at 4 k-points): 15 s on 16 vCPUs (AMD EPYC).", "r²SCAN+SOC single point with band energies (32 atoms, 24 k-points, with a search for the band edges over many further k-points): 17 s on 16 vCPUs (AMD EPYC).", "Together these used 8.5 vCPU-minutes.", "Of these, the runs added for a study of the band edges with spin–orbit coupling (methods run: r²SCAN+SOC) used 4.5 vCPU-minutes.", "A calculation may also rest on runs that weren't added for it."]}}